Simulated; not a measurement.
{"material": "amorphous SiO₂/largely crystalline HfO₂ with an oxide layer of 75% Pa and 25% Eu", "family": "dipole layers between amorphous silica and largely crystalline hafnia", "design": {"dopant": "Pa", "codopant": "Eu", "share": 25}, "added_cations_1e14_per_cm2": {"Eu": 1.81, "Pa": 5.44}, "method": "Learned potentials made this structure. NEP89 quenched the two films, and PET-MAD relaxed them, and then, with every mass set to 25 u, melted the middle of the stack at 5000 K, held it at 3200 K for 4.5 ps, cooled it to 1400 K in 9 ps and then to 100 K, and relaxed it. r²SCAN in VASP at 420 eV (PAW, Γ point, dipole correction) then relaxed it for up to 12 steps, towards 0.12 eV/Å. Atoms tagged 0 stayed where the potentials put them, and those tagged 2 moved as one body. A threshold shift is the vacuum step of a blank, which is the same stack with a layer of HfO₂, less this stack's. The learned potential is poor for open 4f shells, so it melted Y in place of Eu, and only the DFT relaxation tells the two apart. There Eu is trivalent, with its 4f electrons held in the core, so their levels are left out of the gap. Our DFT code has no PAW file of Eu, Gd or Yb with 4f in the core, so VASP calculated these cells. The undoped ones are our DFT code's.", "check_against_measurements": "This method missed its check: for six elements, differences between mean shifts were 0.32 V off, where 0.25 was allowed and predicting no change gives 0.44. That supports a large change's direction, and not its size. The other quantities are unchecked. No measured shift was compared for Eu. No measured shift was compared for Pa.", "limits": "There is no silicon channel, gate metal or fixed charge, and the layer was put at the interface by hand. The potentials have no explicit long-range electrostatics. PET-MAD's energies favour large dipoles more than r²SCAN's do, so it probably exaggerates differences between layers. The slab's free faces can set its gap. The melt's height is fixed by an assumed volume for each oxide, which the added thickness mostly repeats.", "note": "This is one small glass. Its step scatters from glass to glass by 0.6 to 1.2 V, depending on the layer, so only the mean of many is a prediction. A state's shares are of its weight inside VASP's PAW spheres, and another division would give other shares.", "zero_of_the_shifts": "The blank only adds HfO₂ to HfO₂, which should shift nothing, yet its vacuum step lies 0.26 ± 0.05 V from that of the stack with no layer, for an unknown cause. So the zero of these shifts is unsure by about that much, and those from the blank were mostly more negative than the measured ones.", "threshold_shift_of_all_cells_V": {"mean": -0.34, "standard_error": 0.055, "cells": 128, "mean_from_the_stack_with_no_layer": -0.075}, "r2SCAN": {"vacuum_step_hafnia_less_silica_eV": -0.377, "slab_gap_eV": 2.059, "highest_filled_state_shares": {"Si": 0.0, "O": 0.94, "Hf": 0.06, "Eu": 0.0, "Pa": 0.0}, "lowest_empty_state_shares": {"Si": 0.0, "O": 0.01, "Hf": 0.0, "Eu": 0.0, "Pa": 0.99}, "threshold_shift_V": -1.103, "largest_force_left_eV_per_angstrom": 0.256, "dopants": {"Eu": {"effective_coordination_number": 5.81, "oxygen_bond_angstrom": 2.3, "share_of_its_oxygens_on_Si": 0.36, "share_of_its_oxygens_on_Hf": 0.45}, "Pa": {"effective_coordination_number": 5.2, "oxygen_bond_angstrom": 2.165, "share_of_its_oxygens_on_Si": 0.48, "share_of_its_oxygens_on_Hf": 0.32}}, "Si_O_Si_bridges": 40, "oxygens_on_one_Si": 16, "O_O_bonds": 0}, "structure_from_the_learned_potentials": {"cell_angstrom": [10.5, 10.5, 30.0], "elements": "Si O Si O O O O O O Si O O Si O O O Si O O O Si O O O Si O O O O O Si O Si Si Si Si Si Si O O O O O Si Si O O O Si O O Si O Si Si O O Si O Si O O O O Si O O O O O Si O O Hf O O O O O O O O Hf Hf O Hf O O Hf O O O O O O O O O Hf Hf Hf Hf Hf Hf Hf O Hf O O O O O Hf Hf Hf Hf O O O Hf O O O Hf O O O Hf O O O O O Hf Hf O O O O Hf O Hf O O O O O O O O O O O Eu Pa Pa Pa O Eu Pa O Pa O O O O Pa O O O", "tags": "00101001100001000111111100000101000011100011011011010110011001000110111021122122111211212121211222121211122111121121221122221122221212211212122111111111111111111111111111", "positions_angstrom": [[4.132, 8.754, 6.08], [2.688, 8.373, 5.378], [1.376, 10.386, 11.627], [7.721, 10.191, 6.441], [8.217, 8.746, 12.204], [3.812, 10.216, 6.687], [1.936, 1.716, 6.198], [4.0, 2.814, 10.366], [4.856, 6.549, 11.669], [5.612, 3.394, 6.791], [0.353, 2.418, 8.288], [10.269, 0.332, 6.794], [8.254, 7.881, 8.615], [9.373, 2.961, 10.44], [8.756, 3.938, 8.05], [3.432, 5.638, 8.498], [9.342, 2.672, 8.881], [2.615, 0.388, 10.698], [3.633, 8.672, 12.614], [6.23, 1.665, 10.65], [4.406, 8.082, 11.31], [6.082, 4.32, 10.841], [0.056, 0.826, 11.357], [1.34, 6.482, 10.136], [0.407, 1.832, 6.749], [3.043, 1.366, 8.467], [9.001, 9.326, 8.598], [4.945, 4.82, 6.368], [0.233, 7.231, 5.699], [0.913, 8.835, 11.422], [9.237, 6.753, 6.138], [3.498, 7.894, 9.97], [8.638, 3.799, 6.423], [2.546, 6.866, 9.123], [3.883, 5.871, 6.943], [1.753, 7.31, 6.225], [0.863, 7.195, 11.522], [6.654, 9.675, 15.876], [5.586, 9.194, 11.151], [9.83, 2.774, 5.922], [2.514, 5.866, 6.048], [5.71, 3.415, 8.396], [10.472, 3.283, 12.738], [4.457, 3.366, 14.16], [7.04, 8.724, 6.222], [9.978, 0.869, 14.149], [1.823, 0.25, 13.115], [8.46, 1.379, 8.403], [5.569, 3.011, 10.004], [7.65, 1.286, 13.191], [4.424, 7.41, 6.968], [8.28, 7.241, 11.622], [5.634, 8.903, 5.417], [5.861, 5.359, 12.044], [0.132, 2.472, 11.354], [9.16, 6.843, 7.761], [8.917, 5.226, 5.71], [2.764, 1.857, 9.989], [7.919, 7.258, 10.049], [3.354, 1.25, 6.899], [6.888, 8.104, 7.743], [6.229, 5.409, 16.991], [7.098, 3.296, 6.126], [4.581, 2.198, 6.387], [8.854, 0.055, 7.553], [5.377, 4.572, 13.423], [6.591, 9.414, 14.248], [1.863, 7.658, 7.845], [9.817, 6.736, 11.817], [7.277, 6.162, 12.397], [3.692, 3.205, 17.221], [8.114, 7.74, 5.475], [9.12, 1.562, 24.568], [9.393, 0.497, 17.457], [5.255, 4.917, 20.452], [6.311, 1.559, 24.618], [9.121, 5.064, 24.566], [5.219, 9.993, 18.695], [1.381, 3.31, 22.806], [3.876, 8.56, 24.569], [3.288, 8.422, 16.723], [7.936, 5.162, 20.943], [1.406, 8.603, 19.411], [10.415, 10.309, 24.195], [7.933, 3.638, 18.881], [4.359, 2.949, 20.568], [3.871, 1.567, 24.564], [3.172, 10.305, 15.153], [7.748, 1.561, 23.095], [5.442, 1.379, 20.737], [3.912, 6.81, 22.609], [5.252, 8.516, 20.739], [9.127, 8.562, 24.569], [2.977, 1.777, 16.855], [10.446, 5.181, 20.821], [3.868, 5.064, 24.57], [6.31, 5.06, 24.619], [3.906, 3.317, 22.609], [6.764, 5.175, 19.089], [5.165, 6.811, 24.195], [6.584, 8.546, 19.137], [2.5, 5.062, 23.093], [9.24, 3.467, 20.354], [9.32, 6.829, 20.473], [4.111, 6.746, 20.492], [6.631, 3.311, 22.806], [10.418, 6.811, 24.19], [8.7, 2.114, 16.548], [0.466, 3.159, 15.303], [8.625, 1.568, 20.856], [0.074, 10.328, 19.037], [9.157, 3.31, 22.612], [1.35, 5.09, 19.338], [3.864, 10.316, 17.188], [7.748, 5.061, 23.095], [4.134, 10.315, 20.477], [9.16, 10.309, 22.611], [1.062, 5.061, 24.616], [7.915, 6.854, 18.946], [9.169, 10.168, 20.49], [1.061, 1.56, 24.622], [6.317, 8.562, 24.62], [6.634, 10.31, 22.803], [5.161, 3.311, 24.193], [6.528, 8.3, 16.755], [2.744, 10.102, 18.904], [6.636, 6.812, 22.808], [5.168, 10.309, 24.193], [1.384, 10.311, 22.807], [3.911, 10.308, 22.612], [2.697, 8.54, 20.978], [9.161, 6.812, 22.609], [0.332, 3.372, 19.147], [2.504, 8.562, 23.095], [2.497, 1.561, 23.096], [2.886, 1.584, 20.947], [2.694, 5.028, 20.865], [1.387, 6.813, 22.801], [5.313, 6.888, 18.819], [10.411, 3.31, 24.195], [10.478, 8.547, 20.841], [7.753, 8.561, 23.096], [1.068, 8.559, 24.618], [7.898, 8.57, 20.906], [1.544, 2.768, 10.588], [2.727, 6.88, 18.986], [8.139, 4.582, 14.832], [8.043, 10.05, 18.748], [4.986, 1.937, 13.603], [0.262, 6.857, 18.927], [0.624, 8.617, 14.477], [2.712, 4.457, 17.622], [4.498, 3.628, 15.799], [1.281, 4.823, 13.995], [6.834, 6.39, 15.29], [6.011, 0.385, 12.456], [2.752, 8.122, 14.523], [2.246, 6.258, 15.363], [3.915, 6.35, 17.087], [8.89, 2.702, 14.591], [0.561, 0.225, 16.414], [9.218, 9.316, 14.074], [2.864, 3.398, 13.831], [8.298, 10.002, 16.021], [5.636, 0.317, 16.269], [4.609, 2.987, 18.519], [1.659, 1.324, 14.973], [4.845, 6.933, 14.981], [1.726, 6.612, 12.747], [8.618, 7.422, 14.791]]}, "structure_after_r2SCAN": {"cell_angstrom": [10.5, 10.5, 30.0], "elements": "Si O Si O O O O O O Si O O Si O O O Si O O O Si O O O Si O O O O O Si O Si Si Si Si Si Si O O O O O Si Si O O O Si O O Si O Si Si O O Si O Si O O O O Si O O O O O Si O O Hf O O O O O O O O Hf Hf O Hf O O Hf O O O O O O O O O Hf Hf Hf Hf Hf Hf Hf O Hf O O O O O Hf Hf Hf Hf O O O Hf O O O Hf O O O Hf O O O O O Hf Hf O O O O Hf O Hf O O O O O O O O O O O Eu Pa Pa Pa O Eu Pa O Pa O O O O Pa O O O", "tags": "00101001100001000111111100000101000011100011011011010110011001000110111021122122111211212121211222121211122111121121221122221122221212211212122111111111111111111111111111", "positions_angstrom": [[4.132, 8.754, 6.08], [2.688, 8.373, 5.378], [1.5, 10.349, 11.65], [7.721, 10.191, 6.441], [8.286, 8.836, 12.106], [3.812, 10.216, 6.687], [1.936, 1.716, 6.198], [4.122, 2.704, 10.41], [4.917, 6.449, 11.57], [5.612, 3.394, 6.791], [0.353, 2.418, 8.288], [10.269, 0.332, 6.794], [8.254, 7.881, 8.615], [9.438, 2.904, 10.449], [8.756, 3.938, 8.05], [3.432, 5.638, 8.498], [9.342, 2.672, 8.881], [2.677, 0.3, 10.64], [3.694, 8.505, 12.602], [6.424, 1.626, 10.576], [4.467, 8.0, 11.276], [6.217, 4.268, 10.819], [0.146, 0.754, 11.392], [1.353, 6.484, 10.148], [0.407, 1.832, 6.749], [3.043, 1.366, 8.467], [9.001, 9.326, 8.598], [4.945, 4.82, 6.368], [0.233, 7.231, 5.699], [0.973, 8.808, 11.526], [9.237, 6.753, 6.138], [3.529, 7.879, 9.951], [8.638, 3.799, 6.423], [2.546, 6.866, 9.123], [3.883, 5.871, 6.943], [1.753, 7.31, 6.225], [0.907, 7.163, 11.56], [6.978, 9.531, 15.856], [5.659, 9.112, 11.156], [9.83, 2.774, 5.922], [2.514, 5.866, 6.048], [5.71, 3.415, 8.396], [10.56, 3.198, 12.737], [4.772, 3.165, 14.117], [7.04, 8.724, 6.222], [10.265, 0.763, 14.269], [2.033, 0.28, 13.089], [8.46, 1.379, 8.403], [5.674, 2.96, 9.993], [8.091, 1.14, 13.057], [4.424, 7.41, 6.968], [8.307, 7.29, 11.605], [5.634, 8.903, 5.417], [5.96, 5.312, 12.013], [0.2, 2.396, 11.348], [9.16, 6.843, 7.761], [8.917, 5.226, 5.71], [2.853, 1.798, 10.008], [7.917, 7.249, 10.043], [3.354, 1.25, 6.899], [6.888, 8.104, 7.743], [6.559, 5.297, 16.898], [7.098, 3.296, 6.126], [4.581, 2.198, 6.387], [8.854, 0.055, 7.553], [5.527, 4.483, 13.38], [6.942, 9.381, 14.208], [1.863, 7.658, 7.845], [9.839, 6.789, 11.818], [7.316, 6.211, 12.405], [4.049, 3.0, 17.193], [8.114, 7.74, 5.475], [9.389, 1.337, 24.507], [9.642, 0.354, 17.512], [5.54, 4.723, 20.44], [6.58, 1.335, 24.557], [9.39, 4.839, 24.504], [5.502, 9.745, 18.664], [1.65, 3.086, 22.745], [4.145, 8.336, 24.508], [3.597, 8.205, 16.69], [8.22, 4.947, 20.886], [1.681, 8.372, 19.387], [10.684, 10.084, 24.133], [8.205, 3.441, 18.838], [4.643, 2.752, 20.541], [4.14, 1.342, 24.503], [3.364, 10.088, 15.162], [8.018, 1.336, 23.034], [5.709, 1.167, 20.663], [4.181, 6.585, 22.548], [5.531, 8.3, 20.721], [9.396, 8.338, 24.507], [3.363, 1.561, 16.84], [10.735, 4.96, 20.762], [4.137, 4.839, 24.508], [6.579, 4.835, 24.558], [4.175, 3.093, 22.548], [7.04, 4.968, 19.074], [5.434, 6.586, 24.134], [6.87, 8.321, 19.156], [2.769, 4.837, 23.032], [9.518, 3.257, 20.298], [9.605, 6.604, 20.43], [4.391, 6.531, 20.464], [6.9, 3.086, 22.744], [10.687, 6.586, 24.129], [8.963, 1.966, 16.544], [0.702, 3.019, 15.248], [8.966, 1.345, 20.746], [0.352, 10.1, 19.016], [9.426, 3.085, 22.55], [1.616, 4.87, 19.296], [4.151, 10.086, 17.19], [8.017, 4.836, 23.033], [4.409, 10.108, 20.445], [9.429, 10.085, 22.55], [1.331, 4.837, 24.555], [8.191, 6.644, 18.93], [9.465, 9.93, 20.464], [1.33, 1.335, 24.561], [6.586, 8.338, 24.559], [6.904, 10.085, 22.742], [5.43, 3.086, 24.131], [6.864, 8.103, 16.651], [3.026, 9.865, 18.859], [6.905, 6.588, 22.747], [5.437, 10.084, 24.132], [1.653, 10.087, 22.745], [4.18, 10.083, 22.551], [2.974, 8.319, 20.926], [9.43, 6.588, 22.547], [0.579, 3.169, 19.056], [2.772, 8.337, 23.034], [2.766, 1.337, 23.034], [3.174, 1.375, 20.869], [2.98, 4.784, 20.798], [1.656, 6.588, 22.74], [5.62, 6.674, 18.812], [10.68, 3.085, 24.134], [10.76, 8.31, 20.797], [8.022, 8.336, 23.035], [1.337, 8.335, 24.557], [8.18, 8.353, 20.866], [1.626, 2.705, 10.609], [3.006, 6.648, 18.956], [8.35, 4.491, 14.736], [8.33, 9.816, 18.71], [5.444, 1.809, 13.538], [0.541, 6.641, 18.881], [0.888, 8.641, 14.518], [2.983, 4.193, 17.564], [4.836, 3.447, 15.757], [1.585, 4.63, 13.939], [7.115, 6.272, 15.21], [6.473, 0.252, 12.316], [3.004, 7.97, 14.555], [2.529, 6.081, 15.319], [4.229, 6.093, 17.064], [9.139, 2.592, 14.616], [0.848, 0.149, 16.514], [9.512, 9.244, 14.018], [3.164, 3.111, 13.843], [8.615, 9.879, 15.999], [5.908, 0.112, 16.277], [5.001, 2.903, 18.479], [1.9, 1.136, 15.038], [5.117, 6.835, 14.884], [1.765, 6.541, 12.762], [8.88, 7.376, 14.608]]}, "run_times": ["melt and quench of 2 cells with the learned potential PET-MAD, 64 runs (170 atoms): 2,748 to 5,863 s each on 4 vCPUs (AMD EPYC, Intel Xeon).", "r²SCAN relaxation in VASP, 128 runs (170 atoms): 1,240 to 6,112 s each on 16 vCPUs (AMD EPYC, Intel Xeon).", "HSE06 single point in VASP, 4 runs (170 atoms): 1,778 to 3,280 s each on 16 vCPUs (AMD EPYC)."]}